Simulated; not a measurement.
{"material": "amorphous W₇₁Zr₂₉", "nominal_atomic_percent": {"W": 71.0, "Zr": 29.0}, "how_its_cells_were_made": "The learned potential PET-MAD-S 1.6 cooled 6 melts of about 100 atoms (starting temperature 2900 to 3200 K) at 23 to 25 K/ps, with its pressure corrected to DFT's, to 45% of their starting temperature, and then to 300 K in a few ps. VASP, in r²SCAN at one k-point, without spin, then relaxed each glass's atoms and volume at 0 K. So fast a quench leaves more disorder than a real glass has, and the composition may really crystallise or unmix.", "cell": "Number 3 of 6. One cell's values scatter about the glass's.", "atoms_in_the_cell": {"W": 71, "Zr": 29}, "structure": {"method": "A learned potential's quench, relaxed in r²SCAN by VASP.", "cubic_cell_side_angstrom": 12.257, "positions_angstrom": {"W": [[1.65, 4.02, 0.2], [8.09, 10.3, 0.58], [3.66, 5.43, 11.59], [9.39, 11.97, 8.91], [2.72, 3.21, 10.09], [7.12, 4.38, 3.45], [5.33, 9.38, 8.64], [10.9, 6.95, 4.39], [4.33, 7.42, 7.25], [3.72, 7.83, 3.32], [12.17, 4.78, 5.88], [11.56, 0.47, 10.77], [5.62, 4.9, 7.54], [3.76, 10.95, 10.23], [9.86, 8.08, 12.24], [1.16, 3.76, 7.9], [3.48, 12.13, 2.04], [11.88, 10.93, 8.54], [3.65, 10.74, 4.33], [8.43, 5.45, 11.63], [4.09, 2.67, 0.16], [11.37, 1.31, 8.13], [5.28, 12.08, 0.09], [5.61, 6.05, 5.12], [6.21, 6.95, 2.78], [11.93, 2.35, 0.47], [11.49, 1.84, 5.57], [0.39, 8.72, 0.18], [4.45, 7.47, 0.72], [4.62, 1.25, 9.97], [5.41, 3.86, 10.01], [10.21, 11.68, 6.31], [11.23, 11.57, 3.91], [1.35, 5.74, 10.32], [3.64, 1.6, 4.58], [6.78, 2.18, 11.55], [9.47, 7.03, 9.81], [11.6, 1.8, 2.97], [7.51, 0.35, 1.58], [2.7, 8.6, 5.53], [10.62, 9.82, 1.97], [11.5, 7.26, 2.03], [8.21, 6.66, 4.65], [1.52, 0.18, 3.81], [8.48, 10.99, 3.56], [11.33, 5.19, 9.04], [9.16, 9.13, 5.4], [2.95, 8.13, 10.58], [10.17, 3.48, 7.5], [8.48, 8.46, 2.69], [0.13, 2.99, 10.25], [9.86, 9.28, 7.95], [1.29, 6.66, 4.18], [8.52, 0.18, 11.32], [1.9, 6.83, 1.26], [10.64, 10.45, 11.37], [8.71, 1.7, 6.26], [1.99, 2.21, 2.08], [3.02, 9.96, 0.53], [5.55, 9.46, 11.47], [6.45, 11.65, 9.85], [9.02, 1.3, 3.81], [3.38, 5.45, 8.75], [1.17, 10.61, 10.76], [7.79, 4.39, 6.2], [7.2, 7.67, 0.35], [10.08, 0.16, 1.29], [5.67, 3.13, 5.29], [8.92, 5.93, 1.95], [1.47, 3.01, 4.75], [2.41, 0.71, 11.81]], "Zr": [[1.88, 0.62, 8.98], [3.65, 4.75, 2.68], [1.15, 6.9, 7.39], [6.17, 4.77, 0.68], [9.62, 2.73, 10.52], [9.89, 4.12, 4.34], [4.54, 11.82, 7.3], [11.27, 5.39, 12.0], [7.46, 10.89, 7.09], [7.33, 7.54, 7.37], [1.24, 9.42, 3.02], [0.47, 11.71, 1.18], [5.79, 6.83, 10.1], [6.11, 0.18, 4.55], [6.0, 9.11, 5.1], [3.1, 5.11, 5.81], [10.09, 6.48, 6.9], [12.01, 9.3, 5.9], [5.65, 9.93, 2.2], [3.8, 2.59, 7.41], [5.59, 2.14, 2.34], [8.05, 4.77, 9.0], [0.16, 4.58, 2.57], [2.28, 9.74, 8.1], [8.97, 3.08, 1.36], [8.04, 9.41, 9.99], [11.97, 8.18, 9.74], [1.25, 12.12, 6.28], [6.94, 1.87, 8.29]]}}, "density": {"method": "The volume that VASP's r²SCAN gave after the learned potential's quench.", "known_error": "Against 31 measured amorphous metals it was 3% high on average, and its root-mean-square error in a change was 9%.", "g_per_cm3": 14.2}, "resistivity": {"method": "Calculated by the Kubo–Greenwood formula, in r²SCAN without spin, by our plane-wave PAW DFT code, at 500 eV on a shifted 3×3×3 mesh. The formula's delta function is broadened to a half-width of 0.1 eV at 1/e of its height. The conductivity is averaged over the axes. The structure is VASP's relaxed one, with no thermal motion, so the temperature enters only by the Fermi function. Spin–orbit coupling, localisation beyond the cell, and a real sample's impurities, voids and surfaces are left out.", "known_error": "It narrowly missed our bar on 93 measured amorphous metals with under 40% of Mn, Fe and Co. It was about 10% low on average, and the root-mean-square error of the logarithm was 26% (32% among films), against 53% for one constant. By a split made afterwards, the 71 that are based on transition metals give 21% against 28%, with 83% of clearly different pairs in the right order, where our bar is 85%. All ten that measure over 300 µΩ cm came out at 0.4 to 0.7 of that. Only one of the 93 held nitrogen, and none was a boride or phosphide of an early transition metal.", "at_300_k_microohm_cm": 148.0, "at_other_broadenings_microohm_cm": {"0.05 eV": 163.0, "0.2 eV": 145.0, "0.4 eV": 143.0}, "notes_on_the_results": {"cautions": ["Among the checked alloys that were calculated at 100 to 200 µΩ cm, one constant did as well as this method (22%), so a small difference from another such alloy may not be real."]}}, "density_of_states": {"method": "Our sums over the same levels, in r²SCAN without spin, by our plane-wave PAW DFT code, each broadened by exp(−x²/s²) with s = 0.15 eV, and counting both spins.", "known_error": "It wasn't checked against measurements. A measured Sommerfeld coefficient is larger than the bare one, by the electrons' coupling to vibrations and spins.", "at_the_fermi_level_per_ev_and_atom": 0.8}, "run_times": ["r²SCAN ground state and Kubo–Greenwood sums in our DFT code (100 atoms): 386 s on 16 vCPUs (AMD EPYC)."]}